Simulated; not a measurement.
{"fragment": "SiHI2", "formula": "SiHI2", "covered_by": "Ni*, 9 in the cell, or 7.8 a nm²", "face": "NiSi(111)", "about": "Part of a network of reactions for the thermal atomic layer deposition of NiSi on itself. The slab was cut from the crystal at rev-vdW-DF2's lattice (a = 5.156, b = 3.364, c = 5.600 Å), and is 8.2 Å thick, with its lowest 57% of atoms held and Ni and Si outermost. In rev-vdW-DF2 it had the lowest surface energy, by only 1 to 3%, of 39 endings of 9 low-index faces that aren't polar, each in its smallest cell, at chemical potentials midway between those of the film's equilibria with its two neighbouring solids. In rev-vdW-DF2's tests of this slab with Cl, CO and an adatom, a finer k-mesh than the energies' moved an energy of adsorption by up to 0.01 eV (0.8%), a wider cell (where the site was the same) by 0.009 eV (0.7%), and more held layers by 0.03 eV (2.3%), where the percentages are of those energies' mean size.", "method": "Plane-wave PAW DFT in our DFT code. rev-vdW-DF2 made the structures and vibrations, from starts that learned potentials proposed, and r²SCAN+rVV10, optB88-vdW and RPBE are single points on those structures. optB88-vdW is close kin to rev-vdW-DF2, so their agreement shows little. RPBE has no dispersion, so it binds large fragments too weakly, to the slab and to each other. A star marks what is adsorbed. Energies are electronic, with no zero-point energy unless they say so. PET-MAD ran with D3 dispersion. The slab is Ni42Si48, with its lowest 51 atoms held, in a cell of 1.16 nm² by 25 Å, with a dipole correction. Its k-mesh is 2×2 shifted for structures and 3×3 shifted for energies, which are extrapolated from a Gaussian smearing of 0.2 eV. Each energy had a search for lower electronic states. rev-vdW-DF2's also tested for a magnet, and the other methods have spin only where it found one. But r²SCAN+rVV10, which favours magnets, was tried with spin on this layer in any case. In a bond or a structure the slab's atoms are marked (s) and the layer's (l), and z is from the slab's highest atom under the layer alone. Atoms count as bonded within 1.22 times the sum of their covalent radii plus 0.1 Å, and hollows of different stacking aren't told apart. Wavenumbers are with the slab held still, so by the reduced mass the stretch of a bond to one of its atoms is too low, by up to about half where that atom is much the lighter. The layer is held still too, so the stretch of a heavy atom's bond to one of its light atoms can be several times too low. The layer serves as the surface. Its atoms stay near their places in the lowest arrangement found in which all touch the slab, and none of the slab's moves by over about 1.8 Å. Each energy is taken against that layer alone. Whatever the equation names is added to the whole layer. Whether such a layer would form, or last at a process's temperature, isn't tested here.", "the_layer_alone_in_rev-vdW-DF2": {"copies_by_their_bonds": {"Ni to 1 Ni and 3 Si": 6, "Ni to 2 Ni and 3 Si": 3}, "contacts_of_bonding_length_between_copies": {"Ni–Ni": 9}}, "known_errors": ["Against 9 binding energies of H, O and small molecules on Ru, Rh and Ir, derived from measurements, the mean absolute error was 0.33 eV (29% of the mean size) in rev-vdW-DF2, 0.49 (43%) in r²SCAN+rVV10, 0.33 (29%) in optB88-vdW and 0.29 (25%) in RPBE. In rev-vdW-DF2, all of them were too strong. RPBE's error is mostly that of NH₃ and two alkanes, which it binds too weakly or not at all. In rev-vdW-DF2, 7 differences between them of over 0.2 eV (0.61 on average) were 25% off, and 100% had the right sign. So rev-vdW-DF2 missed our pass mark (0.2 eV and 25%, with differences under 50% off and 85% right in sign). Trends between faces are barely tested. No measured case had a halogen, a precursor or a large ligand, or was on Mo or a compound.", "That check is of clean faces. Among spectators only two values were checked, water's binding among O on Ru and CO's barrier to burning among O on Rh (with 0.44 of a layer, against the measured 0.5), and the mean absolute error was 0.18 eV (20% of the mean size) in rev-vdW-DF2, 0.33 (37%) in r²SCAN+rVV10, 0.18 (21%) in optB88-vdW and 0.27 (30%) in RPBE. These are too few for a pass.", "A lower arrangement may exist. A fragment that is no step's reactant has seldom had such a start.", "Of 161 random states and tops on covered faces, a search twice as long from another seed found one lower by over 0.1 eV for 29 (18%), by 1.12 eV at most, and only a higher one for 25. It found one for 1 of the 2 that had none.", "In 14 random cases with no spin in the narrower cells, VASP's r²SCAN+rVV10 gave the saddles' heights over their two ends within 0.008 eV of this program's on average (1.0% of their mean size), and 0.04 eV at worst."], "search": "The learned potential PET-MAD relaxed 112 starts, and then 64 changes to the lowest. Another learned potential relaxed the lowest again, with more starts. DFT relaxed 4 of the proposed structures.", "reaction": "2 HI(g) + SiH4(g) → SiHI2* + 2.5 H2(g)", "its_energy_eV": {"covered": {"rev-vdW-DF2": -4.21, "r²SCAN+rVV10": -4.62, "optB88-vdW": -4.2, "RPBE": -2.82, "range": "1.80 eV, 45% of their mean size (0.42 eV without RPBE)", "signs": "agree"}}, "in_rev-vdW-DF2": {"bonded": "I to 1 Ni; Si to 2 Ni; I to 2 Ni", "bonds_to_the_slab_Å": {"I1–Ni(l)": [2.71], "Si2–Ni(l)": [2.18, 2.34], "I4–Ni(l)": [2.52, 2.59]}, "own_bonds_Å": {"I1–Si2": 2.65, "Si2–H3": 1.5, "Si2–I4": 3.0}, "bader_charge_e": 0.01, "bader_charges_e": {"I1": -0.36, "Si2": 1.21, "H3": -0.61, "I4": -0.22}, "work_function_eV": {"the_layer_alone": 4.85, "with_it": 4.85}, "wavenumbers_cm-1": "31 41 65 71 78 123 185 190 330 522 642 2089", "structure_Å": "I1 0.00 0.00 2.86; Si2 -1.62 2.06 2.47; H3 -1.71 2.34 3.94; I4 -4.11 0.42 2.80; Ni(l) 1.55 -0.92 0.84; Ni(l) -3.36 2.02 0.91; Ni(l) -1.47 3.59 0.92; Ni(l) -3.83 -0.44 0.45"}, "notes": ["So that value says nothing of the layer's effect, and isn't given."], "doubts": ["Some of these results are doubtful; see the notes after them."], "notes_on_the_results": {"doubts": ["In rev-vdW-DF2 3 of 4 starts of SiHI2* didn't stay as they were. The lowest of those became SiHI* + I*, 0.39 eV below the given state, which may be short-lived."]}, "run_times": ["a search for a fragment's layers with the learned potential PET-MAD (117 atoms): 2,787 s on 16 vCPUs (AMD EPYC).", "anneals by molecular dynamics, and relaxations with a learned potential, and not DFT (99 atoms): 106 s on one shared H100.", "relaxations with a learned potential, and not DFT, 2 runs (99 to 103 atoms): 1 to 15 s each on one shared H100.", "rev-vdW-DF2 relaxation of a slab in our DFT code, 9 runs (99 to 103 atoms): 44 to 429 s each on 16 vCPUs (AMD EPYC, Intel Xeon).", "rev-vdW-DF2 single point on a slab in our DFT code, with a search for lower electronic states, 3 runs (99 to 103 atoms): 52 to 388 s each on 16 vCPUs (AMD EPYC, Intel Xeon).", "a search for a fragment's poses with the learned potential PET-MAD (103 atoms): 566 s on 16 vCPUs (AMD EPYC).", "r²SCAN+rVV10 single point on a slab in our DFT code, with a search for lower electronic states, 3 runs (99 to 103 atoms): 136 to 349 s each on 16 vCPUs (AMD EPYC, Intel Xeon).", "optB88-vdW single point on a slab in our DFT code, with a search for lower electronic states, 2 runs (99 to 103 atoms): 61 to 105 s each on 16 vCPUs (AMD EPYC, Intel Xeon).", "RPBE single point on a slab in our DFT code, with a search for lower electronic states, 2 runs (99 to 103 atoms): 70 to 71 s each on 16 vCPUs (AMD EPYC).", "rev-vdW-DF2 force constants of an adsorbate by finite differences in our DFT code (103 atoms): 565 s on 16 vCPUs (Intel Xeon).", "r²SCAN+rVV10 single point on a slab in our DFT code, with a search for lower electronic states (103 atoms): 658 s on 32 vCPUs (Intel Xeon)."]}